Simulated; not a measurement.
{"formula": "K2MgBe2Se4", "space_group": "C2/m", "property": "band gap", "method": {"name": "HSE06, without phonons or spin–orbit coupling, but for the values that name the coupling", "program": "dft", "known_error": "In our tests on 150 semiconductors to which it gave 1 to 4 eV, HSE06 missed the measured gap by 0.3 eV on average, and was up to about 1 eV too narrow in ionic ones."}, "structure": {"cell": {"a": 14.907, "b": 3.819, "c": 7.64, "beta": 109.24}, "sites": [["K", "4i", 0.125, 0, 0.5353], ["Mg", "2a", 0, 0, 0], ["Be", "4i", 0.3251, 0, 0.0233], ["Se", "4i", 0.208, 0, 0.1618], ["Se", "4i", 0.4704, 0, 0.2185]], "relaxed_in": "r²SCAN", "starting_structure": "a calculated one from the Alexandria database"}, "values": {"band_gap_eV": 3.62, "gap_type": "direct", "valence_top_at": "Γ", "conduction_bottom_at": "Γ", "least_direct_gap_eV": 3.62, "band_gap_with_spin_orbit_eV": 3.61}, "ground_state": {"method": "r²SCAN", "program": "dft", "energy_above_hull_meV_per_atom": 16, "band_gap_eV": 3.31, "magnetic_order": "none"}, "notes_on_the_results": {"notes": ["The gap with spin–orbit coupling is HSE06's, less the 0.01 eV that the coupling takes from the gap in r²SCAN on this structure."]}, "run_times": {"this_property": ["HSE06 single point with band energies (9 atoms, 36 k-points, bands at 3 k-points): 14 s on 16 vCPUs (Intel Xeon).", "r²SCAN+SOC single point with band energies (9 atoms, 48 k-points, with a search for the band edges over many further k-points): 13 s on 16 vCPUs (Intel Xeon).", "Together these used 7.2 vCPU-minutes.", "Of these, the runs added for a study of the band edges with spin–orbit coupling (methods run: r²SCAN+SOC) used 3.5 vCPU-minutes.", "A calculation may also rest on runs that weren't added for it."]}}